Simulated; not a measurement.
{"formula": "ZrP2", "space_group": "Pnma", "property": "pair of antisites", "of": {"defect": "P and Zr on each other's sites", "charge": 0}, "method": {"name": "r²SCAN supercell, relaxed in a fixed cell", "program": "dft", "known_error": "It wasn't checked against measurement; in our tests larger cells changed it by up to 0.52 eV, and may change it by more where the two atoms aren't neighbours or leave their sites."}, "notes": ["Two nearby atoms of unlike elements, from among P and Zr, were exchanged in a supercell of 48 atoms that repeats every 9.6 Å, and all atoms were relaxed in the fixed cell.", "An element's sites are numbered in the order in which the structure lists them."], "structure": {"cell": {"a": 6.516, "b": 3.526, "c": 8.794}, "sites": [["Zr", "4c", 0.2186, 0.25, 0.1623], ["P", "4c", 0.097, 0.25, 0.8545], ["P", "4c", 0.108, 0.25, 0.4606]], "relaxed_in": "r²SCAN", "starting_structure": "a measured one from the Crystallography Open Database"}, "values": {"energy_to_exchange_two_nearby_atoms_eV": 3.33}, "ground_state": {"method": "r²SCAN", "program": "dft", "energy_above_hull_meV_per_atom": 0, "magnetic_order": "none"}, "notes_on_the_results": {"notes": ["The cheapest pair is P2–Zr (2.72 Å), whose exchange takes 3.33 eV.", "The mean distance to the atoms that were nearest to each site goes from 2.36 to 2.80 Å with Zr on P2's site (2 P) and from 2.74 to 2.77 Å with P on Zr's site (8 P and 1 Zr, which end at 2.19 to 3.58 Å). Those atoms are each site's nearest before the swap, and needn't be so afterwards. The distances that shorten by 0.4 Å or more, to under 3.6 Å, are 2 P–Zr from 3.55 to 2.80 Å, 2 P–P from 2.78 to 2.20 Å and 2 P–P from 2.76 to 2.33 Å. In all, 1 P and 1 Zr move by 1.1 to 1.2 Å.", "A learned potential (PET-OMat) gave DFT its first guesses. It also pushed the atoms around this pair to look for other minima, and the lowest that it reached in that way led DFT to the form that counts. Also relaxed: P2–Zr (2.72 Å) from its first guess, 0.06 eV higher; P2–Zr (2.74 Å), 0.12 eV higher. Further pairs were relaxed only with that potential, which puts P2–Zr (2.76 Å), P1–Zr (2.82 Å) and P1–Zr (2.71 Å) higher, though it can misrank them."]}, "run_times": {"this_property": ["The learned potential PET-OMat, relaxations of a supercell with an antisite pair (48 atoms, 5 defect positions): 29 s on 16 vCPUs (Intel Xeon).", "r²SCAN relaxation in a fixed cell, 4 runs (48 atoms, 16 k-points): from 21 s (5 steps) to 48 s (12 steps) on 16 vCPUs (AMD EPYC), summing to 2.2 min.", "r²SCAN single point, 10 runs: from 11 s (12 atoms, 864 k-points) to 2.4 min (48 atoms, 6×6×6 k-mesh) on 16 vCPUs (AMD EPYC), summing to 8.9 min.", "r²SCAN single point (12 atoms, 64 k-points): 8 s on 4 vCPUs (AMD EPYC).", "Together these used 3.1 vCPU-hours.", "Its runs, timed or not, include those on the perfect crystal."]}}